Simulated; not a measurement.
{"formula": "U2AuSb4", "space_group": "P-4m2", "property": "Mössbauer parameters", "of": {"nucleus": "121Sb"}, "method": {"name": "r²SCAN+rVV10", "program": "dft", "known_error": "In our tests its isomer shifts missed 16 measured ones by 0.5 mm/s on average, and its quadrupole couplings missed 83 measured ones of various elements, three of them Sb's, by 10% in the median."}, "notes": ["The parameters are for atoms at rest. Velocities are for the γ ray of 37.13 keV. The coupling is eQVzz, for the ground level's tabulated quadrupole moment Q of −543 mb (Stone, IAEA, INDC(NDS)-0833, 2021). A site's number counts its element's sites in the structure's order.", "The hyperfine field rests on the calculated magnetic order, leaves out its orbital and dipolar parts, and isn't given as a value. At Sb in Pd₂MnSb it was 15% too large (Phys. Rev. C 13, OSTI 7362589).", "The isomer shift is against InSb, from the density at the nucleus by a straight line that is fitted to the measured shifts of 16 sites. In our tests that line put InSb itself at +0.47 mm/s, and not at zero. How well it ranks similar crystals hasn't been tested.", "Spin–orbit coupling is left out, which can move the gradients at and beside U, Au and Sb. In our tests it moved some heavy elements' by next to nothing, and Bi's in Bi₂Se₃ by over half.", "The gradients are those of the magnetic state, whose order, uneven filling of the orbitals or slight distortion can give a site a gradient or an asymmetry that the structure's symmetry forbids.", "The remaining notes are on the crystal's structure and ground state.", "A partly filled 5f shell has several states in r²SCAN, and a calculation can end in one that is up to 0.1 eV per atom above the lowest, with another gap and another ranking of the magnetic orders. In our tests, r²SCAN's volumes for metals with moments on uranium ran from 4% too small to 7% too large.", "DFT can miss strong correlation in the 5f bands of uranium, so the real states at the Fermi level may be quite different.", "r²SCAN+rVV10 can give a metal moments that are too large, or that the real one lacks, and can choose the wrong order."], "caution": "The crystal's structure or ground state is in some doubt; see the notes after the results.", "values": {"sites": {"Sb1": {"isomer_shift_mm_per_s": -0.59, "quadrupole_coupling_mm_per_s": 13.87, "Vzz_1e21_V_per_m2": -31.6, "asymmetry": 0, "Vzz_axis": "along c", "contact_hyperfine_field_T": null}, "Sb2": {"isomer_shift_mm_per_s": -1.04, "quadrupole_coupling_mm_per_s": 14.91, "Vzz_1e21_V_per_m2": -34.0, "asymmetry": 0, "Vzz_axis": "along c", "contact_hyperfine_field_T": null}, "Sb3": {"isomer_shift_mm_per_s": 0.74, "quadrupole_coupling_mm_per_s": 9.61, "Vzz_1e21_V_per_m2": -21.9, "asymmetry": 0.65, "Vzz_axis": "at right angles to c", "contact_hyperfine_field_T": null}}, "mean_isomer_shift_mm_per_s": -0.04}, "structure": {"cell": {"a": 4.381, "c": 9.665}, "sites": [["U", "2g", 0, 0.5, 0.245], ["Au", "1a", 0, 0, 0], ["Sb", "1c", 0.5, 0.5, 0.5], ["Sb", "1d", 0, 0, 0.5], ["Sb", "2g", 0, 0.5, 0.8321]], "relaxed_in": "r²SCAN+rVV10", "starting_structure": "a calculated one from the Alexandria database"}, "ground_state": {"method": "r²SCAN+rVV10", "program": "dft", "energy_above_hull_meV_per_atom": 0, "magnetic_order": "antiferromagnetic"}, "notes_on_the_results": {"notes": ["At Sb1 the calculation gives a contact hyperfine field of zero.", "At Sb2 the calculation gives a contact hyperfine field of zero.", "At Sb3 the calculation gives a contact hyperfine field of size 16.3 T.", "By Löwdin's projections, Sb1's valence shell holds 1.59 s and 3.30 p electrons, of which the p orbital along the axis of Vzz holds 1.28 electrons, and the two across it 1.01 each on average; Sb2's valence shell holds 1.61 s and 3.23 p electrons, of which the p orbital along the axis of Vzz holds 1.28 electrons, and the two across it 0.98 each on average; Sb3's valence shell holds 1.53 s and 3.57 p electrons, of which the p orbital along the axis of Vzz holds 1.27 electrons, and the two across it 1.15 each on average. These counts move charge from anions to cations, so they compare only between sites with like neighbours, and to about 0.03 electron. In our tests such counts followed large changes of a gradient, but not always those of about 10%. In a few test crystals an s electron was worth about −19 mm/s of shift, and a p electron +1.", "The remaining notes are on the crystal's structure and ground state.", "The ground state's moments on uranium are the spins alone, without the orbital moments that spin–orbit coupling brings. The real moments on uranium, and their order, may be quite different, and in many such metals they vanish.", "Spin–orbit coupling takes the ground state's density of states at the Fermi level from 0.56 to 0.22 per eV per atom. So large a change may come from a sharp peak, and is then unreliable."]}, "run_times": {"this_property": ["r²SCAN+rVV10 single point with electric field gradients, 2 runs (7 atoms, spin-polarised): 4.0 min (1,024 k-points) and 4.8 min (2,028 k-points) on 16 vCPUs (Intel Xeon).", "r²SCAN+rVV10 single point (7 atoms, 486 k-points, spin-polarised): 1.9 min on 16 vCPUs (Intel Xeon).", "Together these used 2.8 vCPU-hours."]}}